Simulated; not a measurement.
{"formula": "Na3Mg2NpO6", "space_group": "C2/m", "property": "Bader charges", "method": {"name": "r²SCAN+U (U = 1 eV on Np), with Bader's analysis of the density", "program": "our DFT code", "known_error": "In our tests on over 100 crystals, our DFT code's and VASP's mean charges of an element differed by 0.01 e in the median, and by about 0.3 e at most, in perchlorates, where our DFT code's match a calculation with all the electrons."}, "notes": ["A Bader charge is not an oxidation state: in a salt it's usually smaller, and in an alloy it also counts how the atoms share the space.", "Our own script averages the atoms' charges, and gives any maximum of the density on a bond between two like atoms of a non-metal or metalloid to those atoms.", "The values leave out spin–orbit coupling.", "The remaining notes are on the crystal's structure and ground state.", "The ground state's moments on neptunium are the spins alone, without the orbital moments that spin–orbit coupling brings. The real moments on neptunium, and their order, may be quite different, or they may vanish.", "With spin–orbit coupling a gap in r²SCAN+U is usually too narrow, so it needn't be nearer the real one than the gap without.", "r²SCAN+U can choose the wrong magnetic order, or give one to a crystal that really has none."], "caution": "The crystal's structure or ground state is in some doubt; see the notes after the results.", "values": {"mean_charges_e": {"Na": 0.86, "Mg": 1.75, "Np": 2.58, "O": -1.44}, "mean_basin_volumes_Å3": {"Na": 7.9, "Mg": 4.8, "Np": 14.9, "O": 15.6}}, "structure": {"cell": {"a": 5.497, "b": 9.509, "c": 5.707, "beta": 108.17}, "sites": [["Na", "2a", 0, 0, 0], ["Na", "4g", 0, 0.3245, 0], ["Mg", "4h", 0, 0.1669, 0.5], ["Np", "2d", 0, 0.5, 0.5], ["O", "4i", 0.235, 0, 0.707], ["O", "8j", 0.2373, 0.3337, 0.7081]], "relaxed_in": "r²SCAN+U (U = 1 eV on Np)", "starting_structure": "a calculated one from the Alexandria database"}, "ground_state": {"method": "r²SCAN+U", "program": "our DFT code", "energy_above_hull_meV_per_atom": 44, "magnetic_order": "ferromagnetic", "kind_of_order_is_decided_in_this_method": false}, "notes_on_the_results": {"notes": ["The remaining notes are on the crystal's structure and ground state.", "The magnetic order is undecided, since the lowest states are too close to rank with confidence."]}, "run_times": {"this_property": ["Our DFT code, r²SCAN+U single point with Bader charges (12 atoms, 294 k-points, spin-polarised): 30 s on 16 vCPUs (Intel Xeon)."]}}